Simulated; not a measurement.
{"series": "desorption of a radical, as the face changes (reaction: CH₃* → CH₃(g); crystal: GaAs; cover of the other sites: none; other atom's group: nothing)", "what_changes": "the face", "about": "These values are gathered from the members' own records, and the series may have further members that aren't given here. A pair of members is compared in the methods that have both. The methods disagree on it if two put it in opposite orders, each by more than any stated margin, and it's otherwise too close to tell if one is within that margin. Signs are counted likewise. A percentage is null where the mean size is within the margin. Agreement between methods doesn't show that they're right.", "quantities": [{"quantity": "the desorption energy, in eV", "methods_and_checks": ["Plane-wave PAW DFT on slabs in the DFT code, with no zero-point terms. A learned potential proposed the structures, r²SCAN+rVV10 converged them, and any other method is a single point on those. Too few measurements were found to check this sort of step. Against the measured barrier to methyl's desorption from GaAs(001), whose face and coverage needn't be ours, r²SCAN+rVV10 was 0.37 eV too low (19% of its size). On the same structures the error was 0.26 eV (13%) in HSE06-D3(BJ), 0.36 eV (18%) in rev-vdW-DF2, 0.74 eV (38%) in RPBE. RPBE has no dispersion term, so can put a state that dispersion binds, as it does a large adsorbed molecule, far too high. The methods' agreement is therefore also counted without it."], "members": [{"member": "(001)-c(4×4)α, at a surface Ga atom", "r²SCAN+rVV10": 1.86, "HSE06-D3(BJ)": 1.78, "rev-vdW-DF2": 1.96, "RPBE": 1.64}, {"member": "(001)-c(4×4)β, at a surface As atom", "r²SCAN+rVV10": 1.17, "HSE06-D3(BJ)": 1.26, "rev-vdW-DF2": 1.34, "RPBE": 0.92}, {"member": "(001)-β2(2×4), at a surface As atom", "r²SCAN+rVV10": 1.42, "HSE06-D3(BJ)": 1.55, "rev-vdW-DF2": 1.5, "RPBE": 1.13}, {"member": "(110), at a surface Ga atom", "r²SCAN+rVV10": 1.35, "HSE06-D3(BJ)": 1.43, "rev-vdW-DF2": 1.41, "RPBE": 1.0}, {"member": "(111)A-2×2, at a surface Ga atom", "r²SCAN+rVV10": 1.5, "HSE06-D3(BJ)": 1.4, "rev-vdW-DF2": 1.68, "RPBE": 1.38}, {"member": "(111)B-2×2, at a surface As adatom", "r²SCAN+rVV10": 0.83, "HSE06-D3(BJ)": 0.9, "rev-vdW-DF2": 0.94, "RPBE": 0.66}], "agreement": {"margin": 0.03, "all methods but RPBE": {"on_each_member's_sign": {"agree": 6, "disagree": 0}, "on_each_pair's_order": {"agree": 13, "disagree": 1, "too_close_to_tell": 1}}, "all methods": {"on_each_member's_sign": {"agree": 6, "disagree": 0}, "on_each_pair's_order": {"agree": 13, "disagree": 1, "too_close_to_tell": 1}}, "HSE06-D3(BJ) against r²SCAN+rVV10": {"on_each_member's_sign": {"agree": 6, "disagree": 0}, "on_each_pair's_order": {"agree": 13, "disagree": 1, "too_close_to_tell": 1}, "mean_difference": 0.0317, "mean_absolute_difference_as_percent_of_the_mean_size": 6.8, "mean_absolute_difference_in_changes_between_members_as_percent_of_their_mean_size": 26.9}, "rev-vdW-DF2 against r²SCAN+rVV10": {"on_each_member's_sign": {"agree": 6, "disagree": 0}, "on_each_pair's_order": {"agree": 15, "disagree": 0}, "mean_difference": 0.117, "mean_absolute_difference_as_percent_of_the_mean_size": 8.6, "mean_absolute_difference_in_changes_between_members_as_percent_of_their_mean_size": 14.2}, "RPBE against r²SCAN+rVV10": {"on_each_member's_sign": {"agree": 6, "disagree": 0}, "on_each_pair's_order": {"agree": 15, "disagree": 0}, "mean_difference": -0.233, "mean_absolute_difference_as_percent_of_the_mean_size": 17.2, "mean_absolute_difference_in_changes_between_members_as_percent_of_their_mean_size": 24.8}}}]}